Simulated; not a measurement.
{"formula": "MgCd4Te5", "space_group": "I-4m2", "property": "refractive index and optical absorption", "method": {"name": "r²SCAN+rVV10 by independent particles, moved to HSE06's gap, without excitons, local fields, phonons or spin–orbit coupling", "program": "dft", "known_error": "In our tests on 54 crystals with direct gaps over 1.2 eV, it missed the refractive index measured below the gap by 3% on average, while Abbe numbers were about a quarter too high, and absorption near the edge was often only half the measured."}, "notes": ["The onsets share the error of HSE06's gap. In our tests on 150 semiconductors to which it gave 1 to 4 eV, HSE06 missed the measured gap by 0.3 eV on average, and was up to about 1 eV too narrow in ionic ones.", "The remaining notes are on the crystal's structure and ground state.", "The gap in r²SCAN+rVV10 is typically 20 to 30% too narrow, by our tests.", "With spin–orbit coupling a gap in r²SCAN+rVV10 is usually too narrow, so it needn't be nearer the real one than the gap without."], "caution": "Some of these results are doubtful; see the notes after them.", "structure": {"cell": {"a": 4.602, "c": 32.477}, "sites": [["Mg", "2a", 0, 0, 0], ["Cd", "4e", 0, 0, 0.1997], ["Cd", "4e", 0, 0, 0.4009], ["Te", "2c", 0, 0.5, 0.25], ["Te", "4f", 0, 0.5, 0.0484], ["Te", "4f", 0, 0.5, 0.6494]], "relaxed_in": "r²SCAN+rVV10", "starting_structure": "a calculated one, made by putting other elements into a structure from the Materials Project or the Crystallography Open Database and relaxing it with the learned potential PET-OMat"}, "values": {"refractive_index_at_long_wavelengths": 2.59, "electronic_permittivity": 6.69, "refractive_index_at_589_nm": 2.93, "birefringence_at_long_wavelengths": 0.002, "birefringence_at_589_nm": 0.004, "abbe_number": null, "onset_of_direct_absorption_at_1_per_μm_eV": 1.89, "onset_above_band_gap_eV": 0.04, "onset_of_direct_absorption_at_10_per_μm_eV": 3.04, "direct_absorption_at_589_nm_per_μm": 3.1, "efficiency_of_an_ideal_solar_cell_0.5_μm_thick_by_direct_absorption_percent": 24.2}, "ground_state": {"method": "r²SCAN+rVV10", "program": "dft", "energy_above_hull_meV_per_atom": 1, "magnetic_order": "none"}, "notes_on_the_results": {"notes": ["Every transition is moved up by 0.38 eV, which makes the least direct gap 1.85 eV, as in HSE06. That is also its band gap.", "The transition across r²SCAN+rVV10's least direct gap, at Γ, is allowed: its Kane energy 2|p|²/m is 7.78 eV, as a mean over polarisations (12 across c and 0.00 along c). That is summed over the 2 transitions within about 0.03 eV of the lowest. Another strong transition lies only 0.03 eV higher, and isn't counted.", "The polarisations' onsets lie close together: their spread, from where one reaches 1 per μm to where all do, is 0.04 eV.", "Up to 9 eV, the mean ε₂, smoothed, has peaks of 7.5 at 3.8 eV, 16 at 5.1 eV and 8.9 at 6.5 eV.", "Light of 589 nm lies above the direct gap, so the index there is the real part of a complex one, which we haven't tested and which can change fast with the wavelength. The mean index rises by 0.0919 from 656 to 486 nm, for an Abbe number of 21.0, which doesn't count, since the crystal absorbs at or near those wavelengths.", "Sunlight (AM1.5G) offers 18.1 mA/cm² above the band gap of 1.85 eV, of which a film 500 nm thick on a mirror, with no reflection at its front, absorbs 16.9. With only the radiative loss of a perfect absorber with that gap, a film's efficiency would be 24.2%.", "Spin–orbit coupling, which is left out, narrows the least direct gap by 0.29 eV, and may move the onsets by as much. The absorption at 589 nm could then be much stronger."]}, "run_times": {"this_property": ["HSE06 single point (10 atoms, 49 k-points): 13 s on 16 vCPUs (AMD EPYC).", "r²SCAN+rVV10 single point with independent-particle optics, 2 runs (10 atoms, 49 k-points): 41 s (1 k-point for the optics, 18 empty bands) and 4.2 min (60 empty bands) on 4 vCPUs (AMD EPYC).", "Together these used 23 vCPU-minutes."]}}